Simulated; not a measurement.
{"formula": "CoPd", "space_group": "R-3m", "property": "a calculation that gave no result", "of": {"calculation": "small strains"}, "method": {"name": "small strains, for the crystal as relaxed in r²SCAN", "program": "The DFT code for the ground state"}, "notes": ["The remaining notes are on the crystal's structure and ground state.", "r²SCAN puts the magnetic metals Cr, Fe and Co too low in energy beside many of their compounds, so one that has been made can seem unstable, most of all where that element is among its competing phases.", "r²SCAN can give a metal moments that are too large, or that the real one lacks, and can choose the wrong order."], "structure": {"cell": {"a": 2.658, "c": 12.847}, "sites": [["Co", "3a", 0, 0, 0], ["Pd", "3b", 0, 0, 0.5]], "relaxed_in": "r²SCAN", "starting_structure": "a calculated one from the Materials Project"}, "ground_state": {"method": "r²SCAN", "program": "dft", "energy_above_hull_meV_per_atom": 128, "magnetic_order": "ferromagnetic"}, "notes_on_the_results": {"notes": ["A strained cell's electrons did not reach self-consistency.", "The remaining notes are on the crystal's structure and ground state.", "Another structure of this formula, one built by analogy with a form of CoPt, in space group P4/mmm, lies 50 meV per atom below the crystal."]}, "run_times": {"this_calculation": ["r²SCAN relaxation in a fixed cell for the elastic constants, 4 runs (2 atoms, 31×31×31 k-mesh, spin-polarised, 1 step): 27 to 82 s each on 16 vCPUs (AMD EPYC), summing to 4.5 min.", "r²SCAN relaxation in a fixed cell for the elastic constants (2 atoms, 31×31×31 k-mesh, spin-polarised, 1 step): 3.5 min on 16 vCPUs (AMD EPYC).", "r²SCAN relaxation in a fixed cell for the elastic constants, with its SCF unconverged, 4 runs (2 atoms, 31×31×31 k-mesh, spin-polarised): 7.5 to 18 min each on 16 vCPUs (AMD EPYC), summing to 47 min.", "Together these used 15 vCPU-hours."]}}